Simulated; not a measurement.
{"formula": "Th2Se5", "space_group": "Pbcn", "property": "relaxed structure and ground state", "method": {"name": "HSEsol", "program": "dft", "in_general": "The crystal is relaxed with density functional theory in a plane-wave PAW code, using HSEsol, a hybrid of PBEsol with a quarter of exact exchange at short range, with spin. DFT starts from a learned potential's guess (PET-MAD or PET-OMat) where that lies near the starting structure, and from the starting structure too where the guess goes far. A few collinear magnetic orders are tried wherever a moment survives, and the relaxation keeps the starting symmetry unless such an order lowers it. All this is at 0 K, for perfectly ordered crystals, without zero-point energy, spin–orbit coupling, a Hubbard U or long-range dispersion forces. Here r²SCAN relaxes each crystal first and searches its magnetic orders. HSEsol then relaxes it again on a coarser k-mesh, and its energy is corrected to the usual mesh by the change that r²SCAN shows between the two. In HSE06, where we tested it, that leaves an error of about 2 meV per atom in an insulator, and up to 20 in a metal. Where both functionals give a crystal no moments and a gap of over 0.15 eV, and r²SCAN shows that the coarser mesh displaces its structure, that is corrected in the same way.", "caveats": ["HSEsol keeps HSE06's screening length, which HSE06's authors chose partly by its agreement with 13 solids' measured band gaps, and this crystal may have been among them."]}, "notes": ["Thorium has no stable isotope, so this crystal is radioactive."], "structure": {"cell": {"a": 7.918, "b": 10.589, "c": 7.929}, "sites": [["Th", "8d", 0.262, 0.1463, -0.0129], ["Se", "4c", 0, 0.7497, 0.25], ["Se", "8d", 0.1091, 0.1024, 0.3593], ["Se", "8d", 0.1331, 0.3917, 0.1163]], "relaxed_in": "HSEsol", "starting_structure": "a measured one from the Crystallography Open Database", "before_relaxation": {"space_group": "Pbcn", "cell": {"a": 7.922, "b": 10.715, "c": 7.938}, "sites": [["Th", "8d", 0.245, 0.147, 0.007], ["Se", "4c", 0, 0.755, 0.25], ["Se", "8d", 0.1, 0.112, 0.372], ["Se", "8d", 0.14, 0.4, 0.129]]}}, "values": {"volume_Å3_per_atom": 23.74, "density_g_per_cm3": 8.58, "formation_energy_eV_per_atom": -1.788, "band_gap_eV": 1.4, "least_direct_gap_eV": 1.46, "magnetic_order": "none"}, "measured": ["Measured at an unlisted temperature: a = 7.922 Å, b = 10.715 Å and c = 7.938 Å (Zeitschrift für Kristallographie 214, 341, 1999; COD 8103517). The relaxed volume is 1.3% smaller. In the measured cell, the relaxed fractional coordinates put every atom within 0.21 Å of its measured place."], "notes_on_the_results": {"notes": ["Relaxed Th₂Se₅: space group Pbcn, 28 atoms in the primitive cell, 23.74 Å³ per atom, 8.58 g/cm³", "Neighbours: Th has 10 Se at 2.97 to 3.22 Å. Se1 has 4 Th (2 at 3.01 and 2 at 3.02 Å). Se2 has 2 Se at 2.45 and 2.88 Å and 4 Th at 3.02 to 3.22 Å. Se3 has 2 Se at 2.88 and 2.99 Å and 4 Th (1 at 2.97, 1 at 3.00 and 2 at 3.08 Å).", "DFT ends in this structure both from the starting structure and from a learned potential's guess. Those two relaxations were in r²SCAN, from whose result HSEsol went on.", "Formation energy: −1.788 eV per atom, from fcc Th (space group Fm-3m) and trigonal Se (space group P3_121).", "Magnetism: no moments.", "r²SCAN had relaxed the crystal to 24.72 Å³ per atom.", "Band gap (HSEsol): 1.40 eV, indirect, from a point near k = (0.44, 0.5, 0.07) to a point near k = (0.29, 0.06, 0.21). The least direct gap is 1.46 eV, at a point near k = (0.44, 0, 0.06). On this structure r²SCAN's gap is 1.10 eV, and its least direct gap is 1.15 eV. Here k is in the reciprocal axes of the conventional cell."]}, "run_times": {"this_calculation": ["The learned potential PET-MAD, first guess at the structure, which DFT may not use (28 atoms): 11 s on 4 vCPUs (Intel Xeon).", "r²SCAN single point, 5 runs (28 atoms): from 16 s (64 k-points) to 61 s (3×3×3 k-mesh, spin-polarised) on 16 vCPUs, summing to 3.0 min.", "r²SCAN single point, 2 runs (28 atoms, 8 k-points): 24 to 25 s each on 4 vCPUs (Intel Xeon).", "r²SCAN relaxation, 3 runs (28 atoms): from 25 s (3×3×3 k-mesh, 7 steps) to 36 s (72 k-points, 5 steps) on 16 vCPUs (AMD EPYC), summing to 93 s.", "r²SCAN relaxation, 2 runs (28 atoms, 8 k-points): 28 s (6 steps) and 47 s (5 steps) on 4 vCPUs.", "HSEsol relaxation (28 atoms, 8 k-points, 6 steps): 19 min on 16 vCPUs (AMD EPYC).", "HSEsol single point (28 atoms, 8 k-points): 4.1 min on 16 vCPUs (AMD EPYC).", "r²SCAN single point with band energies, 6 runs (28 atoms, 3×3×3 k-mesh): from 15 s (bands at 27 k-points) to 65 s (bands at 25 k-points) on 16 vCPUs, summing to 3.6 min.", "HSEsol single point with band energies (28 atoms, 24 k-points, bands at 5 k-points): 8.4 min on 32 vCPUs (AMD EPYC).", "Together these used 13 vCPU-hours."]}}